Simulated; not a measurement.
{"formula": "C11H10AgN3O3", "space_group": "P2/c", "property": "band gap under pressure", "method": {"name": "r²SCAN+rVV10, from cells of slightly less and more volume with the shape and atoms relaxed, at 0 K", "program": "dft", "known_error": "In our tests of r²SCAN on nine mostly stiff crystals without moments, the gap's dE/d ln V was on average 1.0 eV from the measured one and its dE/dP 7 meV per GPa, though a soft crystal's error per GPa can be many times that."}, "notes": ["Its molecules, chains or layers are only weakly bound to one another, so the modulus, and any slope per GPa, is rough.", "The remaining notes are on the crystal's structure and ground state.", "r²SCAN+rVV10 puts Cu's and Ag's filled d levels too high, so such a compound's gap is typically 0.6 to 1.1 eV too narrow, and can close."], "caution": "Some of these results are doubtful; see the notes after them.", "structure": {"cell": {"a": 5.392, "b": 8.118, "c": 12.445, "beta": 93.45}, "sites": [["Ag", "2e", 0, 0.2559, 0.25], ["C", "2f", 0.5, 0.4887, 0.25], ["C", "4g", 0.2827, 0.3022, 0.9815], ["C", "4g", 0.2847, 0.3949, 0.0753], ["C", "4g", 0.3177, 0.2002, 0.4589], ["C", "4g", 0.4868, 0.2041, 0.9637], ["C", "4g", 0.4886, 0.3867, 0.1492], ["O", "2e", 0, 0.7324, 0.25], ["O", "4g", 0.0829, 0.0356, 0.6724], ["N", "2e", 0, 0.8869, 0.25], ["N", "4g", 0.3163, 0.2888, 0.3678], ["H", "4g", 0.1272, 0.3066, 0.9221], ["H", "4g", 0.1339, 0.4779, 0.0913], ["H", "4g", 0.1564, 0.1236, 0.4692], ["H", "4g", 0.3359, 0.4318, 0.7488], ["H", "4g", 0.4987, 0.1313, 0.8912]], "relaxed_in": "r²SCAN+rVV10", "starting_structure": "a measured one from the Crystallography Open Database"}, "values": {"gap_slope_with_pressure_meV_per_GPa": -122, "gap_slope_with_log_volume_eV": 2.15, "least_direct_gap_slope_with_log_volume_eV": 2.09, "hydrostatic_bulk_modulus_GPa": 17.6}, "ground_state": {"method": "r²SCAN+rVV10", "program": "dft", "energy_above_hull_meV_per_atom": 367, "band_gap_eV": 2.85, "magnetic_order": "none"}, "notes_on_the_results": {"notes": ["With 2% less and more volume (steps of 0.02 in ln V), and the shape and atoms relaxed, the pressure changes by +0.38 and −0.32 GPa, which is a bulk modulus of 17.6 GPa. Each 1% of volume changes a by 0.25%, b by 0.36% and c by 0.40%, and the angles too.", "The r²SCAN+rVV10 gap changes by −45 meV when squeezed and by +41 meV when stretched, so dE/d ln V is 2.15 eV and dE/dP is −122.1 meV per GPa.", "The least direct gap changes by −44 meV when squeezed and by +40 meV when stretched, so its dE/d ln V is 2.09 eV and its dE/dP is −118.4 meV per GPa.", "Its elastic constants didn't settle whether the structure is mechanically stable, and these results are for it with its symmetry kept.", "The remaining notes are on the crystal's structure and ground state.", "Its volume ends 6% smaller than in the measured structure from which it began. The calculation leaves out thermal and zero-point expansion."]}, "run_times": {"this_property": ["r²SCAN+rVV10 relaxation in a fixed cell, 9 runs (56 atoms, 72 k-points): from 20 s (1 step) to 71 s (9 steps) on 16 vCPUs (AMD EPYC), summing to 6.9 min.", "r²SCAN+rVV10 single point with band energies, 3 runs (56 atoms, 24 k-points, bands at 37 k-points): 13 to 16 s each on 16 vCPUs (AMD EPYC), summing to 44 s.", "Together these used 2.0 vCPU-hours."]}}